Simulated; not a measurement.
{"formula": "Sr2Pt3O8", "space_group": "R-3m", "property": "dielectric response", "method": {"name": "r²SCAN perturbation theory, at 0 K", "program": "dft", "known_error": "In our tests against measurements, in r²SCAN, electronic permittivities over 5, in transition metals' compounds, were typically 16% too high (12 crystals), and static ones under 20 in those compounds were 13% off (10, mostly measured at room temperature)."}, "notes": ["In our tests on crystals that have gaps under 1.5 eV and no Pb or Bi, the electronic permittivity was up to 40% off.", "The indices and the reflectance, at normal incidence, hold well below the gap and above the vibrations, and the polarisability is by Clausius and Mossotti's relation. A single permittivity is a mean over directions, and the single index and the reflectance follow from the mean electronic permittivity. The principal indices are listed lowest first, and the birefringence is their spread.", "Tensors have x along a and y in the plane of a and b, and a Born tensor is that of the atom at its site's listed position, with a row for each direction of the field. An element's sites are numbered in the structure's order.", "The listed frequencies are harmonic, at Γ and transverse, with each degenerate set given once. Stability away from Γ wasn't calculated.", "The values leave out spin–orbit coupling."], "caution": "Some of these results are doubtful; see the notes after them.", "values": {"static_permittivity": 8.76, "electronic_permittivity": 5.13, "ionic_permittivity": 3.63, "refractive_index": 2.27, "principal_refractive_indices": [1.886, 2.434, 2.434], "birefringence": 0.548, "reflectance_below_the_gap": 0.15, "electronic_polarisability_Å3_per_formula_unit": 25.7, "static_permittivity_tensor": [[9.63, 0, 0], [0, 9.63, 0], [0, 0, 7.03]], "electronic_permittivity_tensor": [[5.92, 0, 0], [0, 5.92, 0], [0, 0, 3.56]], "born_charges_e": [{"site": "Sr", "mean": 2.61, "tensor": [[2.16, 0, 0], [0, 2.16, 0], [0, 0, 3.51]]}, {"site": "Pt", "mean": 3.06, "tensor": [[2.65, 0, 0], [0, 5.47, 1.23], [0, 0.86, 1.06]]}, {"site": "O1", "mean": -1.7, "tensor": [[-2.31, 0, 0], [0, -2.31, 0], [0, 0, -0.49]]}, {"site": "O2", "mean": -1.83, "tensor": [[-1.58, -0.69, -0.36], [-0.69, -2.38, 0.21], [-0.44, 0.25, -1.54]]}], "infrared_active_frequencies_cm-1": [140, 154, 173, 240, 287, 375, 422, 488, 511, 564, 598, 605], "permittivity_that_each_adds": [0.42, 0.03, 0.86, 0.18, 0.0, 0.05, 0.08, 0.25, 1.44, 0.03, 0.1, 0.18], "other_optical_frequencies_cm-1": [128, 140, 172, 260, 372, 453, 484, 505, 546, 553, 585, 620], "highest_polar_longitudinal_frequency_cm-1": 658}, "structure": {"cell": {"a": 6.322, "c": 16.121}, "sites": [["Sr", "6c", 0, 0, 0.3559], ["Pt", "9d", 0.5, 0, 0.5], ["O", "6c", 0, 0, 0.1082], ["O", "18h", 0.1471, 0.8529, 0.2327]], "relaxed_in": "r²SCAN", "starting_structure": "a calculated one, made by putting other elements into a structure from the Materials Project or the Crystallography Open Database and relaxing it with the learned potential PET-OMat"}, "ground_state": {"method": "r²SCAN", "program": "dft", "energy_above_hull_meV_per_atom": 0, "magnetic_order": "none"}, "notes_on_the_results": {"notes": ["The k-mesh may be coarse for the vibrations. It wasn't refined further, since a small error in their forces would change the static permittivity by under 4%.", "The least direct gap is only 1.14 eV in r²SCAN, whose gaps are usually too narrow, so the electronic permittivity and the figures that grow with it may be too large. In our tests r²SCAN's ε∞ was 7% above measurement in GaAs, but 29% in Cu₂O, whose band edge has d states.", "Of the 3.63 that the ions add to the mean permittivity, 1.44 comes from the vibration at 511 cm⁻¹ (kinetic energy 88% O and 12% Pt), 0.86 from that at 173 cm⁻¹ (78% Sr and 20% Pt) and 0.42 from that at 140 cm⁻¹ (66% Sr and 29% Pt). The polar vibrations' mean frequency, weighted by what each adds and taken over inverse squares, is 240 cm⁻¹.", "The lowest optical vibration's kinetic energy is 87% Pt and 13% O, and the highest one's 100% O.", "The structure's symmetry forbids piezoelectricity.", "The remaining notes are on the crystal's structure and ground state.", "In our tests on compounds of Rh, Ir, Pd, Pt or Au with oxygen or a halogen, so narrow a gap in r²SCAN was typically 45 to 65% narrower than HSE06's, which may itself be too wide."]}, "run_times": {"this_property": ["r²SCAN DFPT Γ-point phonons, permittivity and Born charges with their ground state (13 atoms, 5×5×5 k-mesh, further k-points of its own for the field's response): 32 s on 16 vCPUs (AMD EPYC)."]}}